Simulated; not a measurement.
{"formula": "La3CuSiSe7", "space_group": "P6_3", "property": "point defect", "of": {"defect": "Zr on La's site"}, "method": {"name": "DD-RSH-CAM supercell at one k-point, with the atoms held where r²SCAN+rVV10 left them after a search in PBEsol, and corrected for its size", "program": "VASP 6.6.1, with our DFT code for the band gap and the permittivities, and pydefect 0.10.1 for the correction", "known_error": "Seventeen donors' levels were 0.19 eV from measured ones on average, but the six deeper than 0.1 eV were 0.4 off and the worst 1.7."}, "notes": ["Charges from +1 to −1 were calculated, in a supercell of 48 atoms whose images lie 10.7 Å apart. There, at one mean-value k-point, away from Γ, VASP relaxed ten defect structures with PBEsol, and then, with r²SCAN+rVV10, the best at each charge that the defect held. A relaxation stops, often at its first step in the second functional, once it is predicted to gain under 4 meV more in the first or 8 meV in the second, and that gain is counted. One that runs out of steps may have up to 50 meV left. The size correction (after Kumagai and Oba) uses a static permittivity of 14.6 to 15.7 by axis.", "Only the nearest neighbours are listed, so longer bonds may be left out.", "The remaining notes are on the crystal's structure and ground state.", "r²SCAN+rVV10 puts Cu's and Ag's filled d levels too high, so such a compound's gap is typically 0.6 to 1.1 eV too narrow, and can close."], "caution": "Some of these results are doubtful; see the notes after them.", "structure": {"cell": {"a": 10.713, "c": 6.099}, "sites": [["La", "6c", 0.1281, 0.3565, 0], ["Cu", "2a", 0, 0, 0.4748], ["Si", "2b", "1/3", "2/3", 0.5874], ["Se", "2b", "1/3", "2/3", 0.2191], ["Se", "6c", 0.0899, 0.2516, 0.4855], ["Se", "6c", 0.1079, 0.5837, 0.7292]], "relaxed_in": "r²SCAN+rVV10", "starting_structure": "a calculated one from the Materials Project"}, "values": {"host_band_gap_eV": 2.48, "stable_charges": [1, 0], "transition_levels": [{"charges": "+1/0", "above_valence_band_eV": 1.79, "below_conduction_band_eV": 0.69}]}, "ground_state": {"method": "r²SCAN+rVV10", "program": "our DFT code", "energy_above_hull_meV_per_atom": 0, "magnetic_order": "none"}, "notes_on_the_results": {"notes": ["VASP then ran DD-RSH-CAM on four of the defect's structures and on the perfect cell, with the atoms held. Those are the states that were stable in r²SCAN or might become so, with any other spin that lay lowest in PBEsol but that neither of the two could hold, and the hybrid hasn't tested any other charge. The valence-band top is the perfect cell's highest level, moved by r²SCAN's step from its k-point to the true top, and the gap of 2.5 eV is DD-RSH-CAM's by our DFT code. DD-RSH-CAM's share of exact exchange falls from 100% at short range to 13% at long range, which is the inverse of the crystal's electronic permittivity, and is half way between at 0.4 Å. In our tests DD-RSH-CAM gives Cu₂O its measured gap, but makes those of CuCl, CuBr and CuI 0.5 to 0.8 eV too wide.", "As the Fermi level rises through the gap, the defect's charge goes from +1 to 0. (+1/0) lies 1.79 eV above the valence-band top and 0.69 eV below the conduction-band bottom. No negative state was found to be stable in the gap.", "Counting from the valence-band top, the study from r²SCAN+rVV10's energies, in HSE06's gap of 2.3 eV, has (+1/0) at 1.64 eV. That puts (+1/0) 0.64 eV below HSE06's conduction-band bottom.", "At a charge of +1, it has 8 Se at 2.73 to 3.22 Å and 1 Cu at 3.11 Å, where La had 8 Se at 2.98 to 3.29 Å and 1 Cu at 3.35 Å. At a charge of 0, with one unpaired electron and 88% of the atoms' spin on one Zr, it has 8 Se at 2.84 to 3.19 Å and 1 Cu at 3.29 Å, where La had 8 Se at 2.98 to 3.29 Å and 1 Cu at 3.35 Å.", "Where Zr has a partly filled d or f shell, its levels are less sure, since its structures and spins come from semilocal functionals, and a hybrid too can misplace such a shell. Much of the conduction-band bottom lies on La, whose 4f levels r²SCAN+rVV10 misplaces, so the defect's levels are less sure than usual."]}, "run_times": {"this_property": ["Our DFT code, r²SCAN DFPT permittivity and Born charges with their ground state (24 atoms, 45 k-points, further k-points of its own for the field's response): 1.7 min on 16 vCPUs (AMD EPYC).", "Our DFT code, RPA@r²SCAN dielectric matrix at one q-point with its ground state (24 atoms, 2 k-points, 2,529 empty bands, 100 eV screening cutoff): 1.8 min on 16 vCPUs (AMD EPYC).", "Our DFT code, DD-RSH-CAM single point (24 atoms, 36 k-points): 6.8 min on 32 vCPUs (Intel Xeon).", "Our DFT code, DD-RSH-CAM's screened stand-in single point with band energies (24 atoms, 36 k-points, bands at 3 k-points): 7.5 min on 32 vCPUs (AMD EPYC).", "Our DFT code, r²SCAN single point (24 atoms, 36 k-points): 43 s on 4 vCPUs (AMD EPYC).", "Our DFT code, r²SCAN single point (24 atoms, 96 k-points): 17 s on 16 vCPUs (AMD EPYC).", "Our DFT code, r²SCAN single point with band energies, 2 runs (24 atoms, 36 k-points): 35 s (bands at 37 k-points) and 36 s (bands at 27 k-points) on 16 vCPUs (AMD EPYC).", "Our DFT code, HSE06 single point with band energies (24 atoms, 36 k-points, bands at 3 k-points): 6.8 min on 32 vCPUs (AMD EPYC).", "Our DFT code, r²SCAN single point with band energies (24 atoms, 45 k-points, bands at 4 k-points): 44 s on 4 vCPUs (AMD EPYC).", "Our DFT code, r²SCAN DFPT Γ-point phonons, permittivity and Born charges with their ground state (24 atoms, 45 k-points, further k-points of its own for the field's response): 3.4 min on 16 vCPUs (AMD EPYC).", "pydefect, finite-size charge corrections, 18 runs: 2 to 3 s each on 4 vCPUs (AMD EPYC), summing to 42 s.", "Its runs, timed or not, include those on the perfect crystal, and the semilocal search for the defect's structures."]}}